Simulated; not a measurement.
{"formula": "Zr2Ti3Ni2", "space_group": "C2/m", "property": "orbital make-up of the electronic states", "method": {"name": "r²SCAN, with Löwdin's projections of the states", "program": "our DFT code", "known_error": "In our tests on 61 crystals, our DFT code and VASP agreed within 0.05 eV on a centre and 1 point on a share nine times in ten, but another choice of orbitals often changes a share by 10 to 60% of itself, and typically moves a centre by 0.1 eV, or by 0.3 for an early metal's d and 0.7 for a metal's p."}, "notes": ["Our DFT code projects the states on free atoms' orbitals, made orthogonal by Löwdin's method, and our own script averages over energy, so counts and shares are approximate.", "A shell's centre is the mean energy of the middle 80% of its filled states, over all its element's atoms, and its marks are the means around their 10% and 90% points. Its count includes its share of the bonds, so a formally empty shell has one too.", "Energies are from the Fermi level, and states are counted down to −12 eV, or −17 for Zr 4d and Ti 3d. A shell may have gaps between its marks, so its centre is a mean and needn't be a level. Weight in a distant band can pull a mark far out, and the centre too.", "Densities of states are of both spins, and are converged to about 5%, except beside narrow peaks and in dips. Those at the Fermi level are averaged over about 0.1 eV, so beside a steep edge they take in its tail.", "The rest of the states lies in shells that aren't named, such as most elements' outer s, or in no orbital, as between the atoms. Most metals' empty p shells aren't projected on, so their neighbours' counts and shares take in part of that weight."], "values": {"filled_shells": {"Zr 4d": {"electrons_per_atom": 3.1, "centre_eV": -1.65, "lower_mark_eV": -3.6, "upper_mark_eV": -0.4}, "Ti 3d": {"electrons_per_atom": 3.0, "centre_eV": -1.63, "lower_mark_eV": -3.5, "upper_mark_eV": -0.4}, "Ni 3d": {"electrons_per_atom": 8.8, "centre_eV": -2.7, "lower_mark_eV": -3.4, "upper_mark_eV": -1.6}}, "states_at_the_fermi_level_per_eV_per_atom": 0.88, "mean_states_per_eV_per_atom_in_ranges_from_the_fermi_level": {"−1.5 to 0 eV": 1.07, "−0.3 to 0 eV": 0.75, "0 to 0.3 eV": 1.3, "0 to 1.5 eV": 1.16}, "shares_at_the_fermi_level_percent": {"Ti 3d": 45, "Zr 4d": 31, "Ni 3d": 13, "the rest": 11}, "states_at_the_fermi_level_per_eV_per_atom_of_its_element": {"Zr 4d": 0.96, "Ti 3d": 0.91, "Ni 3d": 0.4}}, "structure": {"cell": {"a": 10.259, "b": 3.974, "c": 6.677, "beta": 119.03}, "sites": [["Zr", "4i", 0.3599, 0, 0.2075], ["Ti", "2a", 0, 0, 0], ["Ti", "4i", 0.1294, 0, 0.4613], ["Ni", "4i", 0.3619, 0, 0.7934]], "relaxed_in": "r²SCAN", "starting_structure": "a calculated one from the Alexandria database"}, "ground_state": {"method": "r²SCAN", "program": "our DFT code", "energy_above_hull_meV_per_atom": 55, "magnetic_order": "none"}, "notes_on_the_results": {"notes": ["Within 1.5 eV of the Fermi level the density of states, per eV and atom and averaged over about 0.1 eV, is highest (1.50) at −0.75 eV. It stays above half of that from −1.58 to −0.18 eV, which reaches beyond those 1.5 eV. Within 1.5 eV of the Fermi level it is lowest (0.73) at −0.10 eV."]}, "run_times": {"this_property": ["Our DFT code, r²SCAN single point with density of states (7 atoms, 11×11×11 k-mesh, 19×19×19 k-mesh for the density of states): 67 s on 16 vCPUs (AMD EPYC)."]}}